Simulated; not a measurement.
{"formula": "Cu6SnWS8", "space_group": "F-43m", "property": "Raman spectrum", "method": {"name": "harmonic modes at Γ, from force constants, Born charges and Raman tensors by perturbation theory in r²SCAN, with Placzek's formula for a powder's areas at 532 nm and 300 K, off resonance", "program": "The DFT code, with our own scripts for the modes, their symmetries and their areas", "known_error": "In our tests on 40 insulators, half of 110 measured Raman lines were met within 1.4%, and nine in ten within 7%; the line of largest area was the one that is measured strongest in 8 of 10 crystals (whose spectra we took from memory), and no efficiency was set against a measured one."}, "notes": ["Strongest means of largest area. Widths aren't calculated, and a narrow line may stand taller.", "Only a few kinds of bond are examined in naming a mode's motion, so it may also stretch others.", "Polar modes are given at their transverse frequencies, with only the Raman area that is scattered within about 15 cm⁻¹ of those. Their longitudinal and oblique waves scatter at other frequencies, and are left out of the lines, the total and the shares.", "The values leave out spin–orbit coupling.", "The remaining notes are on the crystal's structure and ground state.", "r²SCAN puts Cu's and Ag's filled d levels too high, so such a compound's gap is typically 0.6 to 1.1 eV too narrow, and can close."], "caution": "Some of these results are doubtful; see the notes after them.", "values": {"lines_allowed_by_symmetry": 14, "strongest_line_cm-1": 336, "strongest_line_percent_of_area": 65, "strongest_line_efficiency_1e-9_per_cm_per_sr": 25000, "total_efficiency_1e-9_per_cm_per_sr": 39000, "lines": [{"frequency_cm-1": 71, "symmetry": "T2", "area_percent_of_strongest": "<1", "kinetic_energy_and_motion": "Sn 44%, Cu 25%, S 18%"}, {"frequency_cm-1": 117, "symmetry": "E", "area_percent_of_strongest": "<1", "kinetic_energy_and_motion": "Cu 77%, S 23%"}, {"frequency_cm-1": 125, "symmetry": "T2", "area_percent_of_strongest": "<1", "kinetic_energy_and_motion": "Cu 90%"}, {"frequency_cm-1": 140, "symmetry": "T2", "area_percent_of_strongest": "<1", "kinetic_energy_and_motion": "Cu 45%, W 31%"}, {"frequency_cm-1": 169, "symmetry": "T2", "area_percent_of_strongest": 2, "kinetic_energy_and_motion": "Cu 75%"}, {"frequency_cm-1": 172, "symmetry": "A1", "area_percent_of_strongest": 6, "kinetic_energy_and_motion": "Cu 99%"}, {"frequency_cm-1": 253, "symmetry": "T2", "area_percent_of_strongest": 5, "kinetic_energy_and_motion": "S 78%, Cu 19%; stretches Cu–S"}, {"frequency_cm-1": 253, "symmetry": "E", "area_percent_of_strongest": 2, "kinetic_energy_and_motion": "S 79%, Cu 21%; stretches Cu–S"}, {"frequency_cm-1": 289, "symmetry": "T2", "area_percent_of_strongest": 11, "kinetic_energy_and_motion": "S 92%; stretches Cu–S"}, {"frequency_cm-1": 292, "symmetry": "E", "area_percent_of_strongest": "<1", "kinetic_energy_and_motion": "S 98%; stretches Cu–S"}, {"frequency_cm-1": 329, "symmetry": "T2", "area_percent_of_strongest": 20, "kinetic_energy_and_motion": "S 82%, Sn 18%"}, {"frequency_cm-1": 336, "symmetry": "A1", "area_percent_of_strongest": 100, "kinetic_energy_and_motion": "S 100%"}, {"frequency_cm-1": 427, "symmetry": "T2", "area_percent_of_strongest": "<1", "kinetic_energy_and_motion": "S 81%, W 17%; stretches W–S"}, {"frequency_cm-1": 439, "symmetry": "A1", "area_percent_of_strongest": 7, "kinetic_energy_and_motion": "S 99%; stretches W–S"}], "optical_modes_by_where_symmetry_allows_them": {"Raman": "3A1 + 3E", "Raman and infrared": "8T2", "neither Raman nor infrared": "4T1"}, "mean_electronic_permittivity": 7.34}, "structure": {"cell": {"a": 10.808}, "sites": [["Cu", "24f", 0.2515, 0, 0], ["Sn", "4c", 0.25, 0.25, 0.25], ["W", "4a", 0, 0, 0], ["S", "16e", 0.3803, 0.3803, 0.3803], ["S", "16e", 0.8795, 0.8795, 0.8795]], "relaxed_in": "r²SCAN", "starting_structure": "a calculated one from the Materials Cloud three-dimensional crystals database, as copied in the data set Massive Atomic Diversity"}, "ground_state": {"method": "r²SCAN", "program": "dft", "energy_above_hull_meV_per_atom": 0, "magnetic_order": "none"}, "notes_on_the_results": {"notes": ["In the vibration at 336 cm⁻¹, with the largest move of an atom taken as 0.1 Å, the first-order changes of length include 0.00 to +0.03 Å for Cu–S (2.30 to 2.32 Å long, and changing most at 2.30) and −0.10 Å for Sn–S (2.44 Å long).", "For the three strongest lines, the sites with at least 15% of the kinetic energy are: S1 (100%) in the A1 line at 336 cm⁻¹; S1 (81%) and Sn (18%) in the T2 line at 329 cm⁻¹; S1 (66%) and S2 (26%) in the T2 line at 289 cm⁻¹. An element's sites are numbered in the structure's order.", "With a least direct gap of only 0.77 eV in r²SCAN, the Raman strengths are rough, and in our test a gap of 1.2 eV gave ZnO the wrong strongest line. They grow fast as a gap narrows, so any error in the gap shows in them, and a laser of 2.33 eV that is near the real gap, or above it, gives other strengths, by resonance.", "A separate calculation of its harmonic spectrum, by frozen waves, found no imaginary mode at its own wavevectors.", "The remaining notes are on the crystal's structure and ground state.", "Learned potentials relaxed some other structures of this formula and put them higher, and DFT didn't calculate them, so one may still be lower."]}, "run_times": {"this_property": ["r²SCAN DFPT Γ-point phonons, permittivity and Born charges with their ground state (16 atoms, 5×5×5 k-mesh, further k-points of its own for the field's response): 98 s on 16 vCPUs (AMD EPYC).", "r²SCAN DFPT Raman tensors and χ⁽²⁾ with their ground state (16 atoms, 3×3×3 k-mesh, 6×6×6 k-mesh for the density and further k-points of its own for the field's response): 7.6 min on 16 vCPUs (AMD EPYC).", "Together these used 2.5 vCPU-hours."]}}